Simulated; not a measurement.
{"formula": "Pd2Ag4Au3", "space_group": "C2/m", "property": "electric field gradients and quadrupole couplings", "method": {"name": "r²SCAN", "program": "our DFT code", "known_error": "These runs use's own PAW data, which differ from the ground state's."}, "notes": ["The gradients are for atoms at rest. Vzz is the tensor's principal value of largest size. A coupling is the size of eQVzz/h, for the isotope's tabulated quadrupole moment Q (Stone, IAEA, INDC(NDS)-0833, 2021). A site's number counts its element's sites in the structure's order.", "Spin–orbit coupling is left out, which can move the gradients at and beside Au. In our tests it moved some heavy elements' by next to nothing, and Bi's in Bi₂Se₃ by over half."], "caution": "Some of these results are doubtful; see the notes after them.", "structure": {"cell": {"a": 12.274, "b": 4.11, "c": 6.324, "beta": 109.03}, "sites": [["Pd", "4i", 0.3329, 0, 0.0002], ["Ag", "4i", 0.2226, 0, 0.3294], ["Ag", "4i", 0.4449, 0, 0.6692], ["Au", "2a", 0, 0, 0], ["Au", "4i", 0.1135, 0, 0.672]], "relaxed_in": "r²SCAN", "starting_structure": "a calculated one from the Alexandria database"}, "values": {"sites": {"Pd": {"Vzz_1e21_V_per_m2": 1.57, "asymmetry": 0.13, "isotope": "105Pd", "quadrupole_coupling_size_MHz": 25.0, "highest_NQR_line_MHz": 7.47}, "Ag1": {"Vzz_1e21_V_per_m2": -0.82, "asymmetry": 0.84}, "Ag2": {"Vzz_1e21_V_per_m2": 0.85, "asymmetry": 0.93}, "Au1": {"Vzz_1e21_V_per_m2": 7.19, "asymmetry": 0.37, "Vzz_axis": "at 34° to its shortest bond (to Ag)", "isotope": "197Au", "quadrupole_coupling_size_MHz": 95.2, "highest_NQR_line_MHz": 48.6}, "Au2": {"Vzz_1e21_V_per_m2": -2.49, "asymmetry": 0.22, "Vzz_axis": "at 14° to its shortest bond (to Pd)", "isotope": "197Au", "quadrupole_coupling_size_MHz": 33.0, "highest_NQR_line_MHz": 16.6}}}, "ground_state": {"method": "r²SCAN", "program": "our DFT code", "energy_above_hull_meV_per_atom": 4, "magnetic_order": "none"}, "notes_on_the_results": {"notes": ["At Au2, a coarser mesh of k-points changes the gradient by 8%.", "By Löwdin's projections in our DFT code, Au1's d orbitals hold 9.78 electrons, and dxy + dx²−y² − (dxz + dyz)/2 − dz² is 0.00, with z along the axis of Vzz; Au2's d orbitals hold 9.78 electrons, and dxy + dx²−y² − (dxz + dyz)/2 − dz² is +0.01, with z along the axis of Vzz. These counts move charge from anions to cations, so they compare only between sites with like neighbours, and to about 0.03 electron. A positive imbalance makes Vzz more positive, but uneven p orbitals, which aren't counted, often outweigh it.", "The gradient at Pd is what is left of large parts that cancel. In our repeats of gradients over 0.3 × 10²¹ V/m² that passed our other checks, our DFT code's and VASP's sizes differed by over a quarter at 3 of 36 sites of Pd.", "The gradient at Au1 and Au2 is less sure than the known error says. Those of linear gold(I) were 11 to 38% too small, and those of square-planar gold(III) up to 1.9 mm/s off, most of all where the measured one is near zero.", "At Pd, Ag1 and Ag2, a coarser mesh of k-points may change the gradient by up to a quarter, or by 0.04 × 10²¹ V/m² where it is small.", "Where the asymmetry is near 1, Vzz's sign and axis say little."]}, "run_times": {"this_property": ["Our DFT code, r²SCAN single point with electric field gradients (9 atoms, 2,640 k-points): 62 s on 16 vCPUs (Intel Xeon).", "Our DFT code, r²SCAN single point with electric field gradients on a coarser k-mesh as a check (9 atoms, 1,280 k-points): 3.4 min on 4 vCPUs (Intel Xeon).", "Our DFT code, r²SCAN single point (9 atoms, 640 k-points): 27 s on 16 vCPUs (Intel Xeon).", "Together these used 37 vCPU-minutes."]}}